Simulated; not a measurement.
{"formula": "Np2AsH2S", "space_group": "P-3m1", "property": "band gap", "method": {"name": "HSE06, without phonons or spin–orbit coupling", "program": "dft", "known_error": "In our tests HSE06 left no gap in two magnets that are measured to have one of about 1 eV or more."}, "notes": ["The calculation keeps the crystal's symmetry, so it could miss a gap that needs orbitals or charges to order, or atoms to pair.", "The remaining notes are on the crystal's structure and ground state.", "A partly filled 5f shell has several states in r²SCAN, and a calculation can end in one that is up to 0.1 eV per atom above the lowest, with another gap and another ranking of the magnetic orders. In our tests, r²SCAN's volumes for metals with moments on uranium, plutonium or americium ran from 6% too small to 15% too large.", "The ground state's moments on neptunium are the spins alone, without the orbital moments that spin–orbit coupling brings. The real moments on neptunium, and their order, may be quite different, and in many such metals they vanish.", "DFT can miss strong correlation in the 5f bands of neptunium, so the real states at the Fermi level may be quite different.", "r²SCAN can give a metal moments that are too large, or that the real one lacks, and can choose the wrong order."], "caution": "Some of these results are doubtful; see the notes after them.", "values": {"band_gap_eV": 0.0}, "structure": {"cell": {"a": 3.888, "c": 7.592}, "sites": [["Np", "2d", "1/3", "2/3", 0.2549], ["As", "1a", 0, 0, 0], ["H", "2d", "1/3", "2/3", 0.7384], ["S", "1b", 0, 0, 0.5]], "relaxed_in": "r²SCAN", "starting_structure": "a calculated one from the Alexandria database"}, "ground_state": {"method": "r²SCAN", "program": "dft", "energy_above_hull_meV_per_atom": 11, "band_gap_eV": 0.0, "band_gap_with_spin_orbit_eV": 0.0, "magnetic_order": "antiferromagnetic"}, "notes_on_the_results": {"notes": ["HSE06's state is the lower of two that were found with the d or f orbitals filled differently, by 24 meV per atom.", "The remaining notes are on the crystal's structure and ground state.", "In its magnetic order, a distortion strains the crystal by up to 0.4%, which is averaged out in the structure that is given."]}, "run_times": {"this_property": ["HSE06 single point with band energies, 3 runs (12 atoms, 80 k-points, bands at 11 k-points, spin-polarised): 12 to 56 min each on 16 vCPUs (Intel Xeon), summing to 83 min.", "PBEsol+U single point, 3 runs (12 atoms, 15 k-points, spin-polarised): 5 to 12 s each on 4 vCPUs (AMD EPYC), summing to 22 s.", "PBEsol+U search for the lowest filling of the orbitals (12 atoms, 15 k-points, spin-polarised, light settings): 85 s on 4 vCPUs (AMD EPYC).", "HSE06 single point with band energies, with its SCF unconverged, 2 runs (12 atoms, 80 k-points, bands at 11 k-points, spin-polarised): 86 s to 2.9 min each on 16 vCPUs (AMD EPYC).", "Together these used 24 vCPU-hours."]}}